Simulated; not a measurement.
{"formula": "AlN", "space_group": "P6_3mc", "property": "point defect", "of": {"defect": "interstitial Al"}, "method": {"name": "r²SCAN supercell at one k-point, searched from several starting structures in PBEsol, corrected for its size, and set against HSE06's band edges", "program": "VASP 6.6.1, with our DFT code for the band edges and the permittivity, and pydefect 0.10.1 for the correction", "known_error": "This sort of defect wasn't checked systematically, but donors' levels deeper than 0.1 eV were 0.4 eV from measured ones on average, and anion vacancies' 0.6 eV; formation energies were 0.5 eV off for Schottky and Frenkel pairs, nearly all in halides, and a like calculation of neutral oxygen vacancies was 0.8 eV off."}, "notes": ["Charges from +3 to +1 were calculated, in a supercell of 96 atoms whose images lie 10.0 Å apart. There, at one mean-value k-point, away from Γ, VASP relaxed eleven defect structures with PBEsol, and then, with r²SCAN, the best at each charge that the defect held. A relaxation stops, often at its first step in the second functional, once it is predicted to gain under 4 meV more in the first or 8 meV in the second, and that gain is counted. One that runs out of steps may have up to 50 meV left. The size correction (after Kumagai and Oba) uses a static permittivity of 7.9 to 8.5 by axis.", "Aligned by the mean electrostatic potential, HSE06's valence-band top lies 0.67 eV below r²SCAN's, and its conduction-band bottom 0.02 eV below r²SCAN's, whose gap is 4.66 eV with the supercell's settings. Unless it is said below, a deep level stays put while those edges move, so its depth changes by that edge's shift.", "The remaining notes are on the crystal's structure and ground state.", "A crystal with this formula and space group has been made, but this one began from another, predicted structure, and needn't have the same arrangement of atoms.", "The gap in r²SCAN is typically 20 to 30% too narrow, by our tests."], "caution": "Some of these results are doubtful; see the notes after them.", "values": {"host_band_gap_eV": 5.31, "stable_charges": [3, 1], "further_charges_may_be_stable": true, "transition_levels": [{"charges": "+3/+1", "above_valence_band_eV": 4.08, "below_conduction_band_eV": 1.23}], "formation_energy_with_fermi_level_at_valence_band_top_eV": {"+3": -3.26, "+1": 4.91}, "formation_energy_with_fermi_level_in_mid_gap_eV": 4.7, "growth_for_these_energies": {"favours_the_defect": "most", "chemical_potentials_from_elements_at_0_K_eV": {"Al": 0.0}, "in_equilibrium_with": ["elemental Al"]}, "opposite_growth": {"chemical_potentials_from_elements_at_0_K_eV": {"Al": -2.21}, "in_equilibrium_with": ["N₂ gas at 1000 K and 1 bar"], "adds_to_formation_energy_eV": 2.21}}, "structure": {"cell": {"a": 3.097, "c": 10.034}, "sites": [["Al", "2a", 0, 0, 0], ["Al", "2b", "1/3", "2/3", 0.2489], ["N", "2a", 0, 0, 0.3105], ["N", "2b", "1/3", "2/3", 0.0605]], "relaxed_in": "r²SCAN", "starting_structure": "a calculated one from the Open Quantum Materials Database"}, "ground_state": {"method": "r²SCAN", "program": "our DFT code", "energy_above_hull_meV_per_atom": 13, "magnetic_order": "none"}, "notes_on_the_results": {"notes": ["The level (+3/+1) is where those two charges cross, but the charge +2 may be stable between them, since the search for a trapped electron found only one that has at most a quarter of its orbital on any one atom, and whose depth this method can't give. The charge of +1 may not be stable at all, since the state at a charge of +2 may lie lower.", "At a charge of +3, it has 4 N at 1.81 Å. At a charge of +1, it has 3 N at 1.84 Å.", "No run was made at a negative charge, since the search stops where PBEsol shows no level of the defect's own for more electrons, so such a state isn't ruled out.", "These further numbers aren't settled. A state at a charge of +2 isn't counted, since a carrier might trap itself more deeply. If it is counted, then by r²SCAN's own states, at +3, +2 and +1, the metastable (+3/+2) lies 1.19 eV below the conduction-band bottom. At a charge of +2 the search for a trapped electron found one that is bound by 1.77 eV, but only 14% of it lies on its leading atom. The distortion that traps the electron costs 1.28 eV, so that its light would peak at 2.25 eV.", "No charge more negative than +1 was calculated. The defect may rearrange again to take more carriers, so which of those are stable isn't known.", "These numbers aren't settled, and are only for information. With the Fermi level at the valence-band top, the formation energy came out at 10.12 eV at a charge of 0. Counted from the valence-band top, the runs put the level (+1/0) at 5.21 eV.", "N₂ is taken as no richer than at 1000 K and 1 bar, and all else is at 0 K. With the Fermi level less than 1.09 eV above the valence-band top its energy is below zero, so it would form until it had pushed the Fermi level back.", "The size correction reaches 2.7 eV, so the energy at a charge of +3 is less sure. Only its likeliest places were calculated, so a lower one may have been missed. Only the nearest neighbours are listed, so longer bonds may be left out. HSE06 often makes so wide a gap too narrow, by a few tenths of an eV or, in the widest, by over 2 eV, so levels may lie further from one edge or both than is given, and one just inside the true gap may be missed. The edges' error also passes into the formation energies of charged states, and of those with a shallow or localised carrier.", "The remaining notes are on the crystal's structure and ground state.", "The crystal lies 13 meV per atom above another structure of this formula, a measured one (COD 9008860) in space group P6_3mc too but with its atoms arranged differently."]}, "run_times": {"this_property": ["Our DFT code, r²SCAN single point (8 atoms, 192 k-points): 7 s on 4 vCPUs (AMD EPYC).", "Our DFT code, HSE06 single point (8 atoms, 72 k-points): 8 s on 16 vCPUs (AMD EPYC).", "Our DFT code, r²SCAN single point with band energies (8 atoms, 300 k-points, bands at 4 k-points): 7 s on 4 vCPUs (AMD EPYC).", "Our DFT code, r²SCAN DFPT Γ-point phonons, permittivity and Born charges with their ground state (8 atoms, 192 k-points, further k-points of its own for the field's response): 11 s on 16 vCPUs (AMD EPYC).", "pydefect, finite-size charge corrections, 19 runs: 2 to 3 s each on 4 vCPUs (AMD EPYC), summing to 44 s.", "Its runs, timed or not, include those on the perfect crystal, and any on an element, but not those behind its hull of competing phases."]}}